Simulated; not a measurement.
{"formula": "NpFe4Al8", "space_group": "I4/mmm", "property": "Bader charges", "method": {"name": "r²SCAN, with Bader's analysis of the density", "program": "our DFT code", "known_error": "In our tests on over 100 crystals, our DFT code's and VASP's mean charges of an element differed by 0.01 e in the median, and by about 0.3 e at most, in perchlorates, where our DFT code's match a calculation with all the electrons."}, "notes": ["Sites are numbered by element in the order of the structure's list, and are given only where an element's atoms differ by 0.05 e or more.", "A range is over the atoms of one site, which the magnetic order or its distortion makes unlike.", "A Bader charge is not an oxidation state: in a salt it's usually smaller, and in an alloy it also counts how the atoms share the space.", "Our own script averages the atoms' charges, and gives any maximum of the density on a bond between two like atoms of a non-metal or metalloid to those atoms.", "Electrons between the atoms, as in an electride, count as an atom's unless the density has a maximum there.", "The values leave out spin–orbit coupling.", "The remaining notes are on the crystal's structure and ground state.", "A partly filled 5f shell has several states in r²SCAN, and a calculation can end in one that is up to 0.1 eV per atom above the lowest, with another gap and another ranking of the magnetic orders. In our tests, r²SCAN's volumes for metals with moments on uranium, plutonium or americium ran from 6% too small to 15% too large.", "The ground state's moments on neptunium are the spins alone, without the orbital moments that spin–orbit coupling brings. The real moments on neptunium, and their order, may be quite different, and in many such metals they vanish.", "DFT can miss strong correlation in the 5f bands of neptunium, so the real states at the Fermi level may be quite different.", "r²SCAN can give a metal moments that are too large, or that the real one lacks, and can choose the wrong order."], "caution": "The crystal's structure or ground state is in some doubt; see the notes after the results.", "values": {"mean_charges_e": {"Np": 1.1, "Fe": -1.67, "Al": 0.7}, "charges_of_unlike_sites_e": {"Fe": {"from": -1.71, "to": -1.63}, "Al1": 0.56, "Al2": 0.84}, "mean_basin_volumes_Å3": {"Np": 20.8, "Fe": 18.9, "Al": 11.8}}, "structure": {"cell": {"a": 8.779, "c": 4.956}, "sites": [["Np", "2a", 0, 0, 0], ["Fe", "8f", 0.25, 0.25, 0.25], ["Al", "8i", 0.3436, 0, 0], ["Al", "8j", 0.2806, 0.5, 0]], "relaxed_in": "r²SCAN", "starting_structure": "a calculated one from the Materials Project"}, "ground_state": {"method": "r²SCAN", "program": "our DFT code", "energy_above_hull_meV_per_atom": 0, "magnetic_order": "ferrimagnetic", "kind_of_order_is_decided_in_this_method": false}, "notes_on_the_results": {"notes": ["The remaining notes are on the crystal's structure and ground state.", "The magnetic order is undecided, since most of the net moment is that of Np spins, alone or in chains or layers, on which the other spins' couplings largely cancel, and no order was obtained that differs only in that these alternate.", "In its magnetic order, a distortion strains the crystal by up to 0.6% and shifts atoms by up to 0.01 Å, which is averaged out in the structure that is given."]}, "run_times": {"this_property": ["Our DFT code, r²SCAN single point with Bader charges (13 atoms, 500 k-points, spin-polarised): 54 s on 16 vCPUs (AMD EPYC)."]}}